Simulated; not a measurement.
{"material": "amorphous In₅₂Zn₃₆Sn₁₂ oxide", "nominal_atomic_percent": {"In": 21.85, "O": 57.98, "Sn": 5.04, "Zn": 15.13}, "how_its_cells_were_made": "The learned potential PET-MAD-S 1.6 cooled 6 melts of about 100 atoms (starting temperature 3100 to 3600 K) at 68 to 79 K/ps, with its pressure corrected to DFT's, to 45% of their starting temperature, and then to 300 K in a few ps. VASP, in r²SCAN+rVV10 without spin, then relaxed each glass's atoms and volume at 0 K. Springs kept the hot anions from pairing. So fast a quench leaves more disorder than a real glass has, and the composition may really crystallise or unmix.", "cell": "Number 4 of 6. One cell's values scatter about the glass's.", "atoms_in_the_cell": {"In": 22, "O": 59, "Sn": 5, "Zn": 16}, "structure": {"method": "A learned potential's quench, last relaxed in r²SCAN+rVV10 by our DFT code.", "cubic_cell_side_angstrom": 10.935, "positions_angstrom": {"In": [[10.52, 2.28, 0.23], [9.63, 10.56, 6.8], [9.33, 9.99, 0.66], [10.3, 7.43, 8.17], [7.79, 2.33, 6.45], [9.86, 1.08, 3.43], [4.22, 8.84, 2.69], [4.48, 8.37, 8.62], [0.27, 2.62, 7.99], [10.31, 4.6, 5.7], [3.36, 3.11, 0.1], [7.4, 7.99, 7.03], [4.67, 6.83, 5.6], [7.25, 10.26, 4.26], [2.55, 5.61, 8.12], [6.63, 0.9, 1.27], [4.94, 3.55, 7.44], [1.43, 3.17, 2.81], [1.85, 7.99, 10.67], [6.97, 7.09, 2.57], [1.68, 6.43, 3.13], [10.14, 8.03, 4.78]], "O": [[5.07, 7.16, 1.6], [0.08, 10.35, 4.35], [5.69, 5.71, 3.99], [3.86, 4.98, 6.43], [3.54, 4.0, 9.08], [2.91, 1.13, 10.31], [7.34, 4.69, 2.12], [3.59, 6.94, 9.78], [10.87, 3.87, 9.62], [6.06, 3.1, 5.6], [10.88, 1.07, 9.51], [1.38, 3.44, 0.77], [1.85, 6.34, 1.07], [5.96, 2.28, 2.89], [8.9, 6.7, 3.3], [3.21, 7.41, 7.12], [6.59, 5.5, 10.26], [10.82, 0.3, 1.56], [3.17, 2.02, 5.03], [8.6, 0.83, 5.15], [2.86, 10.39, 6.4], [2.8, 10.65, 3.66], [8.16, 0.02, 2.47], [8.57, 3.92, 4.42], [0.16, 4.98, 3.73], [9.85, 6.52, 6.23], [2.8, 4.62, 3.56], [4.94, 10.81, 1.99], [8.77, 6.24, 8.99], [1.25, 4.18, 6.77], [3.34, 7.4, 3.99], [6.88, 3.38, 8.2], [0.58, 2.1, 4.35], [2.34, 9.36, 9.09], [5.45, 8.86, 6.51], [8.44, 9.05, 5.49], [6.1, 8.63, 3.69], [3.1, 1.95, 2.06], [5.53, 0.34, 4.92], [8.15, 8.14, 1.01], [10.72, 8.57, 10.93], [7.8, 0.08, 10.63], [6.53, 8.15, 9.07], [5.75, 2.07, 10.7], [9.5, 3.28, 7.04], [0.31, 8.01, 3.01], [0.49, 0.81, 6.89], [5.22, 10.36, 8.68], [7.9, 0.7, 7.83], [9.92, 5.5, 0.87], [2.57, 9.29, 1.32], [0.95, 6.53, 9.17], [4.64, 4.42, 1.03], [6.42, 6.23, 6.77], [8.88, 9.07, 8.2], [10.01, 2.86, 2.21], [4.43, 1.6, 7.57], [8.44, 2.99, 10.77], [0.14, 8.83, 6.68]], "Sn": [[1.63, 0.55, 5.2], [4.77, 10.79, 6.69], [9.34, 4.75, 2.65], [6.6, 3.93, 3.9], [4.29, 1.22, 3.53]], "Zn": [[1.95, 8.86, 7.15], [7.09, 5.31, 8.34], [6.56, 3.88, 0.42], [2.67, 3.86, 5.41], [7.61, 1.91, 9.41], [4.64, 1.08, 9.43], [0.8, 5.18, 10.85], [7.62, 7.2, 10.36], [9.14, 4.68, 10.05], [10.02, 7.38, 1.45], [7.25, 10.04, 9.04], [4.29, 5.51, 2.59], [1.5, 0.06, 9.35], [1.08, 9.85, 2.62], [3.08, 0.2, 1.05], [4.82, 6.07, 10.88]]}}, "density": {"method": "The volume that VASP's r²SCAN+rVV10 gave after the learned potential's quench.", "known_error": "It was 4% from the measured density (root mean square) in 45 oxide glasses and dense films.", "g_per_cm3": 6.49}, "thermal_conductivity": {"method": "Calculated by the harmonic theory of Allen and Feldman, in r²SCAN+rVV10 without spin, by our plane-wave PAW DFT code. That relaxed the cell's atoms again at its volume, to 0.003 eV/Å, and found its force constants by perturbation theory, at 500 eV and Γ. They were interpolated to 4×4×4 wavevectors, with the long-ranged forces of the Born charges. A mode's diffusivity sums its couplings to the others by the heat flux, and we gave that sum's delta function a Gaussian's standard deviation of 0.95 meV, which is four spacings of the lower half of the modes. The modes have Bose–Einstein statistics, and the structure is frozen at every temperature. Anharmonicity, the long free paths of sound waves, any electrons' heat and a film's interfaces are left out.", "known_error": "It usually reads low, and it failed its check on films. For about 55 bulk oxide glasses at room temperature, it gave a median 0.8 of the measured value, and 0.65 to 1.1 for eight in ten. About a quarter of those were measured as diffusivities, which we multiplied by our own heat capacities. For 19 oxide and nitride films the median was 0.8 too, but that range was 0.5 to 1.6, and it predicted the changes between one laboratory's films no better than assuming none. In–Zn and In–Ga–Zn oxides read 0.45 to 0.75, and no oxide of Hf or Zr could be checked. Other temperatures are nearly unchecked, and the cold values can be much lower still, as Si₃N₄'s was at 100 K.", "at_300_k_w_per_m_k": 0.813, "along_x_y_and_z_at_300_k_w_per_m_k": [0.8, 0.825, 0.814], "by_temperature_w_per_m_k": {"100 K": 0.457, "150 K": 0.601, "200 K": 0.699, "250 K": 0.767, "300 K": 0.813, "400 K": 0.868, "500 K": 0.898, "600 K": 0.915}}, "dielectric_response": {"method": "Perturbation theory in r²SCAN+rVV10 by our DFT code, on a shifted 2×2×2 mesh, with the ions' part from the harmonic modes at Γ. One soft mode can dominate that part in a cell.", "known_error": "These weren't themselves checked against measurements. In 356 oxide cells both constants were a median 2% above those of a method in VASP, whose static constant erred by about 25% against measured oxides. That one was 1.6 to 1.8 times too high for five of nine films with much La or Zr, and only 0.4 to 0.6 of the four highest measured constants, those of Nb₂O₅, SrTa₂O₆, LaLuO₃ and a bismuth borate.", "electronic_dielectric_constant": 4.47, "static_dielectric_constant": 14.1, "mean_born_charges_e": {"In": 3.25, "O": -2.12, "Sn": 3.92, "Zn": 2.13}}, "run_times": ["r²SCAN+rVV10 relaxation, perturbation theory with a field and Allen–Feldman sums in our DFT code (102 atoms): 761 s on 16 vCPUs (AMD EPYC)."]}